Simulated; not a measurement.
{"formula": "ZrVSb", "space_group": "I4/mmm", "property": "magnetic ground state among collinear orders", "method": {"name": "r²SCAN", "program": "dft", "known_error": "On metals of V to Ni other than oxides and halides in our tests, it told rightly whether a magnet has a net moment or is an antiferromagnet in 82 of 96, made strong magnets' net moments 14% too large on average, and gave moments to 13 of 22 that have no magnetic order. Its competing phases and elements may have used any of our builds. Put on one zero, their energies agreed within 0.13 meV per atom in nine of ten, but about one magnetic run in fifty ended in another state."}, "notes": ["The moments are spins alone, and a site's is that within a sphere whose radius is about 0.4 of its atom's shortest bond.", "The values with spin–orbit coupling rest on a further run, with no atom moved and the spins started along c. All the others leave it out.", "Plain r²SCAN's moments in the antiferromagnetic metals that we tested were about right where the measured ones are large, but 1 to 2 μB too high where those are about 2 μB or less. Plain r²SCAN also gives moments, small or large, to many metals that have no magnetic order.", "r²SCAN's large moments on V made several metals' volumes over 5% too large in our tests."], "caution": "Some of these results are doubtful; see the notes after them.", "values": {"magnetic_order": "antiferromagnetic", "kind_of_order_is_decided_in_this_method": true, "net_moment_μB_per_formula_unit": 0.0, "site_moments_μB": {"V": [1.61, -1.61]}, "with_spin_orbit": {"sizes_of_spin_moments_μB": {"V": 1.61}}, "without_it_on_the_same_k_points": {"sizes_of_spin_moments_μB": {"V": 1.61}}, "list_of_orders": [{"order": "the ground state's order (spins opposed in all of the V–V pairs at 2.84 Å and all at 7.37 Å)", "energy_meV_per_magnetic_atom": -123}, {"order": "spins opposed in all of the V–V pairs at 2.84 Å and none at 7.37 Å", "energy_meV_per_magnetic_atom": -112}, {"order": "spins opposed in half of the V–V pairs at 2.84 Å and all at 7.37 Å (0.5 μB on V)", "energy_meV_per_magnetic_atom": -3.3}, {"order": "no moments", "energy_meV_per_magnetic_atom": 0}]}, "structure": {"cell": {"a": 4.019, "c": 14.747}, "sites": [["Zr", "4e", 0, 0, 0.1708], ["V", "4c", 0, 0.5, 0], ["Sb", "4e", 0, 0, 0.3702]], "relaxed_in": "r²SCAN", "starting_structure": "a calculated one, made by putting other elements into a structure from the Materials Project or the Crystallography Open Database and relaxing it with the learned potential PET-OMat"}, "ground_state": {"method": "r²SCAN", "program": "dft", "energy_above_hull_meV_per_atom": 14}, "notes_on_the_results": {"notes": ["By their coarse meshes of k-points, the list's energies can be several meV off.", "Spins are opposed in all of the V–V pairs at 2.84 Å and in none at 4.02 Å. The spins form alternating (101) layers, 1.9 Å apart. Only some starts reach its moments, and DFT often gives such a metal moments that the real one lacks, so this one's may not be real.", "This is the lowest state found from 17 collinear starts. The list's distances and energies, per V, are from rougher runs with fewer k-points, on one structure close to the final one. With the two compared states relaxed and with the full k-points, this state lies 92 meV per V below the state without moments."]}}